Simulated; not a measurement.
{"formula": "C13H19BO3", "space_group": "P-1", "property": "orbital make-up of the electronic states", "method": {"name": "r²SCAN+rVV10, with Löwdin's projections of the states", "program": "our DFT code", "known_error": "In our tests on 61 crystals, our DFT code and VASP agreed within 0.05 eV on a centre and 1 point on a share nine times in ten, but another choice of orbitals often changes a share by 10 to 60% of itself, and typically moves a centre by 0.1 eV, or by 0.3 for an early metal's d and 0.7 for a metal's p."}, "notes": ["Our DFT code projects the states on free atoms' orbitals, made orthogonal by Löwdin's method, and our own script averages over energy, so counts and shares are approximate.", "A shell's centre is the mean energy of the middle 80% of its filled states, over all its element's atoms, and its marks are the means around their 10% and 90% points. Its count includes its share of the bonds, so a formally empty shell has one too.", "What a shell has below the lowest energy that is counted, as in the 2s bands of N, O and F, is left out, so its count can be short.", "Energies are from the valence-band top, and states are counted down to −12 eV. A shell may have gaps between its marks, so its centre is a mean and needn't be a level. Weight in a distant band can pull a mark far out, and the centre too.", "The shares of the highest filled and the lowest empty state are means over any states that are degenerate with them. Those within 0.3 eV can differ, since a flatter band nearby can outweigh that state.", "The rest of the states lies in shells that aren't named, such as most elements' outer s, or in no orbital, as between the atoms.", "The remaining notes are on the crystal's structure and ground state.", "In a crystal of molecules, the gap in r²SCAN+rVV10 was typically 35 to 45% narrower than by G₀W₀ in our tests."], "values": {"filled_shells": {"C 2p": {"electrons_per_atom": 2.9, "centre_eV": -4.34, "lower_mark_eV": -8.4, "upper_mark_eV": -1.1}, "H 1s": {"electrons_per_atom": 0.7, "centre_eV": -4.87, "lower_mark_eV": -9.9, "upper_mark_eV": -1.7}, "B 2p": {"electrons_per_atom": 1.3, "centre_eV": -4.52, "lower_mark_eV": -8.4, "upper_mark_eV": -1.9}, "O 2p": {"electrons_per_atom": 4.6, "centre_eV": -3.89, "lower_mark_eV": -7.9, "upper_mark_eV": -0.9}}, "shares_within_0.3_eV_of_the_valence_band_top_percent": {"C 2p": 75, "O 2p": 14, "H 1s": 10, "the rest": 1}, "shares_within_0.3_eV_of_the_conduction_band_bottom_percent": {"C 2p": 72, "B 2p": 11, "H 1s": 6, "O 2p": 6, "the rest": 6}, "shares_of_the_highest_filled_state_percent": {"C 2p": 75, "O 2p": 13, "H 1s": 11, "the rest": 1}, "shares_of_the_lowest_empty_state_percent": {"C 2p": 69, "B 2p": 12, "O 2p": 7, "H 1s": 5, "the rest": 7}}, "structure": {"cell": {"a": 5.143, "b": 10.024, "c": 11.97, "alpha": 99.18, "beta": 95.3, "gamma": 96.73}, "sites": [["C", "2i", 0.0197, 0.2674, 0.0952], ["C", "2i", 0.0468, 0.4016, 0.1538], ["C", "2i", 0.075, 0.6315, 0.3754], ["C", "2i", 0.0822, 0.1801, 0.4899], ["C", "2i", 0.1404, 0.7755, 0.4436], ["C", "2i", 0.1857, 0.1752, 0.1235], ["C", "2i", 0.206, 0.7584, 0.9973], ["C", "2i", 0.251, 0.4473, 0.2426], ["C", "2i", 0.2949, 0.5922, 0.3041], ["C", "2i", 0.2691, 0.0809, 0.8011], ["C", "2i", 0.3847, 0.2194, 0.2134], ["C", "2i", 0.4166, 0.3544, 0.2708], ["C", "2i", 0.4352, 0.8758, 0.7481], ["H", "2i", 0.0243, 0.0811, 0.4349], ["H", "2i", 0.1426, 0.2539, 0.4359], ["H", "2i", 0.1886, 0.8471, 0.3856], ["H", "2i", 0.1081, 0.377, 0.6808], ["H", "2i", 0.0423, 0.5592, 0.4341], ["H", "2i", 0.0667, 0.0329, 0.7701], ["H", "2i", 0.1431, 0.7837, 0.0821], ["H", "2i", 0.1653, 0.0716, 0.0773], ["H", "2i", 0.3146, 0.6605, 0.2415], ["H", "2i", 0.255, 0.1718, 0.5474], ["H", "2i", 0.3195, 0.7807, 0.5022], ["H", "2i", 0.2367, 0.8203, 0.7196], ["H", "2i", 0.2653, 0.16, 0.8743], ["H", "2i", 0.3574, 0.8394, 0.9857], ["H", "2i", 0.3527, 0.1278, 0.7331], ["H", "2i", 0.3993, 0.3918, 0.929], ["H", "2i", 0.4819, 0.6097, 0.3592], ["H", "2i", 0.4216, 0.6121, 0.6615], ["H", "2i", 0.4929, 0.0841, 0.3259], ["B", "2i", 0.1778, 0.5336, 0.9038], ["O", "2i", 0.2424, 0.4064, 0.8814], ["O", "2i", 0.3167, 0.6322, 0.9911], ["O", "2i", 0.4253, 0.9854, 0.8369]], "relaxed_in": "r²SCAN+rVV10", "starting_structure": "a measured one from the Crystallography Open Database"}, "ground_state": {"method": "r²SCAN+rVV10", "program": "our DFT code", "energy_above_hull_meV_per_atom": 148, "magnetic_order": "none"}, "notes_on_the_results": {"notes": ["The remaining notes are on the crystal's structure and ground state.", "Its volume ends 7% smaller than in the measured structure from which it began. The calculation leaves out thermal and zero-point expansion."]}, "run_times": {"this_property": ["Our DFT code, r²SCAN+rVV10 single point with density of states (72 atoms, 45 k-points, 330-point k-mesh for the density of states): 1.7 min on 16 vCPUs (AMD EPYC)."]}}